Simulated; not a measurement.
{"formula": "CuGeO3", "space_group": "Pmma", "property": "electric field gradients and quadrupole couplings", "method": {"name": "r²SCAN+U (U = 3 eV on Cu)", "program": "dft", "known_error": "In our tests on 74 crystals, none a known magnet or with a U, 83 quadrupole couplings lay typically 10% from the measured ones, but small ones can be far off, and in four salts with nearly degenerate d orbitals Fe's Mössbauer splittings were mostly 1.6 to 3 times too large."}, "notes": ["The gradients are for atoms at rest. Vzz is the tensor's principal value of largest size. A coupling is the size of eQVzz/h, for the isotope's tabulated quadrupole moment Q (Stone, IAEA, INDC(NDS)-0833, 2021). A site's number counts its element's sites in the structure's order.", "The gradients are those of the magnetic state, whose order, uneven filling of the orbitals or slight distortion can give a site a gradient or an asymmetry that the structure's symmetry forbids. Where it makes a site's atoms differ, the largest is given. An NQR line leaves out the hyperfine field of that order, which would split it.", "The remaining notes are on the crystal's structure and ground state.", "In our tests on ten oxides and oxychlorides of divalent Cu, the gap in r²SCAN with a U missed measured ones by 0.4 eV on average, and was from 1.0 too narrow to 0.4 too wide.", "r²SCAN+U can choose the wrong magnetic order, or give one to a crystal that really has none."], "caution": "Some of these results are doubtful; see the notes after them.", "values": {"sites": {"Cu": {"Vzz_1e21_V_per_m2": -13.4, "asymmetry": 0.16, "Vzz_axis": "at 88° to its shortest bond (to O)", "isotope": "63Cu", "quadrupole_coupling_size_MHz": 71.3, "highest_NQR_line_MHz": 35.8}, "Ge": {"Vzz_1e21_V_per_m2": -4.15, "asymmetry": 0.15, "isotope": "73Ge", "quadrupole_coupling_size_MHz": 19.7, "highest_NQR_line_MHz": 3.27}, "O1": {"Vzz_1e21_V_per_m2": -11.0, "asymmetry": 0.91, "isotope": "17O", "quadrupole_coupling_size_MHz": 6.81, "highest_NQR_line_MHz": 1.83}, "O2": {"Vzz_1e21_V_per_m2": -9.69, "asymmetry": 0.81, "isotope": "17O", "quadrupole_coupling_size_MHz": 6.0, "highest_NQR_line_MHz": 1.64}}}, "structure": {"cell": {"a": 8.473, "b": 2.949, "c": 4.831}, "sites": [["Cu", "2a", 0, 0, 0], ["Ge", "2f", 0.25, 0.5, 0.4248], ["O", "2e", 0.25, 0, 0.6311], ["O", "4j", 0.0818, 0.5, 0.2168]], "relaxed_in": "r²SCAN+U (U = 3 eV on Cu)", "starting_structure": "a calculated one from the Open Quantum Materials Database"}, "ground_state": {"method": "r²SCAN+U", "program": "dft", "energy_above_hull_meV_per_atom": 19, "magnetic_order": "antiferromagnetic"}, "notes_on_the_results": {"notes": ["By Löwdin's projections, Cu's d orbitals hold 9.24 electrons, and dxy + dx²−y² − (dxz + dyz)/2 − dz² is −0.67, with z along the axis of Vzz. These counts move charge from anions to cations, so they compare only between sites with like neighbours, and to about 0.03 electron. A positive imbalance makes Vzz more positive, but uneven p orbitals, which aren't counted, often outweigh it.", "Where the asymmetry is near 1, Vzz's sign and axis say little.", "The remaining notes are on the crystal's structure and ground state.", "The crystal's relaxation began in space group P2_1/c with 20 atoms in the primitive cell, and ended within 0.03 Å of the higher symmetry of space group Pmma.", "The electrons with a U may settle in several states, and this is the lowest that a search found in this cell."]}, "run_times": {"this_property": ["r²SCAN+U single point with electric field gradients (20 atoms, 180 k-points, spin-polarised): 37 s on 16 vCPUs (Intel Xeon).", "r²SCAN+U single point (20 atoms, 180 k-points, spin-polarised): 29 s on 16 vCPUs (AMD EPYC).", "Together these used 18 vCPU-minutes."]}}